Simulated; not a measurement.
{"material": "amorphous Al₆₀La₂₅Hf₁₅ oxide", "family": "amorphous high-κ oxides", "design": {"base": "Al", "second": "La", "second_percent": 25, "third": "Hf", "third_percent": 15, "fourth": null, "fourth_percent": 0, "nitrogen": 0}, "nominal_atomic_percent": {"Al": 23.3, "Hf": 5.83, "La": 9.71, "O": 61.17}, "method": "One cell of this glass, which learned potentials quenched from the melt and DFT then relaxed. One cell's values scatter about the glass's. Springs kept the hot anions from pairing. So fast a quench leaves more disorder than a real glass has, and the composition may really crystallise or unmix. VASP then calculated the cells in r²SCAN+rVV10 at one k-point, without spin. A cell counts as relaxed if no force is over 0.15 eV/Å. A learned potential proposes how the ions follow a strain or a field, and directions in which it slides are pinned. That can leave one cell's modulus a fifth too high. The moduli are Voigt's averages, an upper bound. Neighbours are counted within 1.32 times the cation's usual distance to its three nearest anions, and their means are over the cations. The mean bond length averages each kind of bond's median. The formation energy is from the elements' crystals and molecules, whose runs had their own cutoff and k-meshes, with no correction. The electrons' responses are plain r²SCAN's. The spectrum is of independent electrons on a finer mesh, with the empty bands raised by HSE06's shift. Tauc's line is fitted where α is 30,000 to 200,000 per cm, and no gap is given where it ends well below the cells' lowest transitions. The index is at 633 nm, from ε∞ in a finite field, with that spectrum's dispersion.", "check_against_measurements": {"summary": "Against measurements on dense films and bulk glasses of oxides and oxynitrides, this method's mean error, and its root-mean-square error in a change, were: density 1% low and 5% (45 cases); Young's modulus 18% low and 21% (29 cases); index 1% high and 3% (34 cases); dielectric constant κ 3% low and 37% (76 cases); Tauc gap 13% low and 23% (31 cases, and 1 with no value). Over amorphous materials of all sorts, they were 1% high and 2% for 50 bond lengths, and 1% high and 13% for 53 coordination numbers. No formation energy or thermal conductivity was compared.", "properties": {"density": {"bar": "met", "least_change_taken_as_resolved": "12%"}, "Young's modulus": {"bar": "missed, with an error in a change of 21% (23% among films), against a bar of 11% and 64% for predicting no change", "least_change_taken_as_resolved": "26%"}, "refractive index": {"bar": "missed, with an error in a change of 4.1% among films, against a bar of 3.5% and 19% for predicting no change", "least_change_taken_as_resolved": "7%"}, "dielectric constant κ": {"bar": "missed, with an error in a change of 37% (45% among films), against a bar of 15% and 90% for predicting no change", "least_change_taken_as_resolved": "57%"}, "Tauc gap": {"bar": "missed, with an error in a change of 23%, against a bar of 9% and 39% for predicting no change", "least_change_taken_as_resolved": "26%"}, "mean bond length": {"bar": "missed, with an error in a change of 2.7% among films, against a bar of 2% and 22% for predicting no change", "least_change_taken_as_resolved": "4%"}, "mean coordination number": {"bar": "missed, with an error in a change of 13% (15% among films), against a bar of 10% and 69% for predicting no change", "least_change_taken_as_resolved": "17%"}}}, "atoms_in_the_cell": {"Al": 24, "Hf": 6, "La": 10, "O": 63}, "density_g_per_cm3": 5.349, "youngs_modulus_gpa": 125.322, "mean_coordination": 5.5, "mean_bond_length_angstrom": 2.106, "formation_energy_ev_per_atom": -3.442, "static_dielectric_constant": 14.841, "refractive_index": 1.88, "tauc_gap_ev": 5.683, "bulk_modulus_gpa": 109.759, "shear_modulus_gpa": 47.844, "electronic_dielectric_constant": 3.456, "hse06_gap_between_levels_at_gamma_ev": 5.54, "failures": [], "structure_from_the_learned_potential": {"cubic_cell_side_angstrom": 10.856, "positions_angstrom": {"Al": [[5.455, 10.388, 7.728], [9.213, 7.796, 10.814], [0.903, 10.187, 2.286], [7.871, 8.427, 6.248], [10.115, 5.867, 2.37], [4.935, 9.14, 4.883], [8.257, 9.559, 8.672], [6.828, 7.662, 3.154], [0.61, 5.475, 5.644], [8.648, 6.213, 4.922], [8.482, 5.018, 10.828], [7.517, 3.835, 6.745], [9.01, 9.562, 3.831], [0.625, 4.398, 0.223], [2.682, 5.317, 1.935], [1.024, 3.513, 3.292], [8.944, 0.643, 6.633], [3.867, 1.978, 8.41], [9.967, 4.285, 8.255], [1.039, 2.358, 6.389], [3.723, 7.542, 7.92], [5.855, 6.236, 5.797], [2.899, 1.334, 3.628], [9.57, 1.351, 1.816]], "Hf": [[3.697, 8.852, 2.208], [0.197, 7.793, 7.648], [3.057, 6.553, 4.675], [9.333, 2.789, 4.712], [3.613, 9.949, 10.001], [1.43, 7.776, 10.78]], "La": [[0.31, 0.9, 9.755], [6.465, 0.866, 4.399], [4.01, 3.529, 5.466], [6.53, 4.143, 2.368], [2.561, 4.745, 8.677], [3.711, 2.258, 0.712], [6.995, 2.164, 9.754], [1.478, 9.884, 5.357], [5.43, 6.289, 10.758], [6.696, 10.317, 1.101]], "O": [[2.117, 1.464, 5.193], [2.127, 2.407, 2.503], [2.048, 7.268, 8.53], [10.745, 9.836, 3.661], [4.439, 6.208, 8.79], [5.282, 9.956, 3.297], [9.117, 8.414, 7.618], [8.011, 8.781, 2.55], [7.504, 6.596, 6.357], [2.401, 4.712, 3.683], [1.582, 9.688, 10.064], [1.917, 5.693, 0.112], [8.427, 9.326, 10.403], [2.392, 5.171, 6.185], [6.047, 1.818, 1.039], [10.335, 7.21, 1.238], [7.587, 2.813, 3.746], [10.32, 2.553, 2.97], [8.891, 4.836, 1.664], [0.114, 0.418, 1.219], [3.568, 8.056, 0.064], [4.364, 7.197, 6.314], [9.016, 7.998, 4.894], [5.719, 10.524, 9.655], [2.987, 6.884, 2.611], [10.301, 5.804, 4.137], [2.971, 0.949, 9.503], [4.137, 10.487, 1.0], [4.317, 3.304, 9.465], [6.898, 4.267, 10.832], [8.887, 0.34, 8.346], [8.498, 0.388, 2.891], [0.486, 3.643, 5.129], [10.389, 1.317, 5.858], [8.25, 3.907, 8.319], [5.566, 7.759, 1.892], [8.735, 4.474, 5.618], [6.877, 9.335, 7.553], [6.308, 8.075, 4.847], [7.926, 6.656, 10.556], [2.451, 10.613, 3.079], [0.678, 4.738, 1.968], [0.149, 2.922, 7.88], [10.579, 7.677, 9.651], [5.932, 4.456, 6.457], [1.168, 7.302, 5.681], [8.311, 10.285, 5.469], [1.635, 8.762, 1.656], [10.086, 4.699, 10.023], [2.674, 2.682, 7.316], [4.507, 2.036, 3.733], [3.363, 8.576, 4.363], [4.055, 9.243, 8.127], [0.665, 9.684, 7.374], [7.902, 2.077, 6.241], [5.343, 1.375, 7.732], [10.665, 5.624, 7.276], [4.845, 5.591, 4.429], [4.193, 4.601, 1.345], [8.952, 1.76, 0.217], [5.016, 10.455, 5.954], [1.435, 3.009, 10.5], [7.486, 6.076, 3.557]]}}, "structure_relaxed_by_dft": {"cubic_cell_side_angstrom": 10.851, "positions_angstrom": {"Al": [[5.449, 10.384, 7.718], [9.214, 7.796, 10.814], [0.912, 10.18, 2.294], [7.872, 8.424, 6.251], [10.109, 5.875, 2.379], [4.933, 9.125, 4.882], [8.235, 9.556, 8.68], [6.825, 7.65, 3.143], [0.612, 5.48, 5.644], [8.649, 6.206, 4.932], [8.479, 5.024, 10.824], [7.51, 3.824, 6.732], [9.016, 9.554, 3.839], [0.608, 4.389, 0.232], [2.669, 5.312, 1.933], [1.012, 3.519, 3.297], [8.939, 0.634, 6.63], [3.869, 1.977, 8.402], [9.955, 4.288, 8.245], [1.036, 2.363, 6.382], [3.702, 7.535, 7.901], [5.853, 6.248, 5.787], [2.899, 1.343, 3.629], [9.571, 1.35, 1.817]], "Hf": [[3.701, 8.845, 2.198], [0.19, 7.794, 7.644], [3.048, 6.554, 4.661], [9.334, 2.782, 4.715], [3.614, 9.939, 9.991], [1.428, 7.77, 10.776]], "La": [[0.313, 0.883, 9.743], [6.462, 0.861, 4.383], [4.009, 3.544, 5.461], [6.509, 4.142, 2.37], [2.53, 4.726, 8.684], [3.72, 2.235, 0.719], [6.996, 2.171, 9.745], [1.5, 9.887, 5.363], [5.419, 6.264, 10.728], [6.695, 10.305, 1.11]], "O": [[2.124, 1.472, 5.194], [2.126, 2.421, 2.509], [2.037, 7.268, 8.526], [10.752, 9.835, 3.672], [4.42, 6.198, 8.765], [5.295, 9.941, 3.292], [9.109, 8.419, 7.626], [8.013, 8.776, 2.562], [7.5, 6.596, 6.367], [2.382, 4.729, 3.693], [1.582, 9.687, 10.067], [1.908, 5.686, 0.116], [8.429, 9.327, 10.411], [2.385, 5.171, 6.196], [6.054, 1.81, 1.053], [10.343, 7.21, 1.237], [7.576, 2.826, 3.755], [10.31, 2.557, 2.964], [8.892, 4.838, 1.66], [0.117, 0.412, 1.222], [3.568, 8.049, 0.052], [4.353, 7.212, 6.295], [9.021, 7.988, 4.903], [5.724, 10.511, 9.643], [2.997, 6.877, 2.597], [10.305, 5.8, 4.146], [2.975, 0.944, 9.49], [4.142, 10.483, 0.992], [4.317, 3.3, 9.467], [6.896, 4.271, 10.829], [8.871, 0.342, 8.346], [8.505, 0.393, 2.904], [0.483, 3.64, 5.127], [10.392, 1.31, 5.865], [8.242, 3.885, 8.311], [5.573, 7.745, 1.873], [8.737, 4.472, 5.624], [6.866, 9.321, 7.549], [6.296, 8.048, 4.834], [7.922, 6.66, 10.546], [2.465, 10.619, 3.07], [0.674, 4.742, 1.971], [0.162, 2.941, 7.87], [10.573, 7.68, 9.644], [5.929, 4.455, 6.437], [1.178, 7.311, 5.68], [8.3, 10.27, 5.469], [1.645, 8.76, 1.658], [10.079, 4.707, 10.012], [2.677, 2.674, 7.31], [4.51, 2.05, 3.727], [3.365, 8.575, 4.345], [4.048, 9.235, 8.114], [0.668, 9.693, 7.373], [7.902, 2.067, 6.227], [5.348, 1.373, 7.729], [10.65, 5.634, 7.27], [4.842, 5.595, 4.422], [4.179, 4.583, 1.348], [8.942, 1.752, 0.218], [5.016, 10.448, 5.947], [1.425, 3.003, 10.496], [7.488, 6.066, 3.561]]}}, "run_times": ["melt and quench on the learned potential PET-MAD-S 1.6 (with VASP's single points, to correct its pressure), 6 runs (103 atoms): 7,351 to 11,775 s each on 4 vCPUs (AMD EPYC).", "r²SCAN+rVV10 relaxation in VASP, 6 runs (103 atoms): 482 to 3,006 s each on 16 vCPUs (AMD EPYC).", "r²SCAN response to a field in VASP, 4 runs (103 atoms): 1,612 to 2,923 s each on 16 vCPUs (AMD EPYC).", "r²SCAN+rVV10 force constants in VASP, 4 runs (103 atoms): 863 to 1,323 s each on 16 vCPUs (AMD EPYC, Intel Xeon).", "r²SCAN+rVV10 elastic constants in VASP, 6 runs (103 atoms): 972 to 3,321 s each on 16 vCPUs (AMD EPYC, Intel Xeon).", "HSE06 levels in VASP, 4 runs (103 atoms): 171 to 301 s each on 16 vCPUs (AMD EPYC, Intel Xeon).", "r²SCAN optical spectrum in VASP, 4 runs (103 atoms): 821 to 1,273 s each on 16 vCPUs (AMD EPYC, Intel Xeon)."]}